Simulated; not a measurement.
{"material": "amorphous Ta₈₇Al₁₃ oxide", "family": "amorphous high-κ oxides", "design": {"base": "Ta", "second": "Al", "second_percent": 13, "third": null, "third_percent": 0, "fourth": null, "fourth_percent": 0, "nitrogen": 0}, "nominal_atomic_percent": {"Al": 3.86, "O": 70.33, "Ta": 25.82}, "method": "One cell of this glass, which learned potentials quenched from the melt and DFT then relaxed. One cell's values scatter about the glass's. Springs kept the hot anions from pairing. So fast a quench leaves more disorder than a real glass has, and the composition may really crystallise or unmix. VASP then calculated the cells in r²SCAN+rVV10 at one k-point, without spin. A cell counts as relaxed if no force is over 0.15 eV/Å. A learned potential proposes how the ions follow a strain or a field, and directions in which it slides are pinned. That can leave one cell's modulus a fifth too high. The moduli are Voigt's averages, an upper bound. Neighbours are counted within 1.32 times the cation's usual distance to its three nearest anions, and their means are over the cations. The mean bond length averages each kind of bond's median. The formation energy is from the elements' crystals and molecules, whose runs had their own cutoff and k-meshes, with no correction. The electrons' responses are plain r²SCAN's. The spectrum is of independent electrons on a finer mesh, with the empty bands raised by HSE06's shift. Tauc's line is fitted where α is 30,000 to 200,000 per cm, and no gap is given where it ends well below the cells' lowest transitions. The index is at 633 nm, from ε∞ in a finite field, with that spectrum's dispersion.", "check_against_measurements": {"summary": "Against measurements on dense films and bulk glasses of oxides and oxynitrides, this method's mean error, and its root-mean-square error in a change, were: density 1% low and 5% (45 cases); Young's modulus 18% low and 21% (29 cases); index 1% high and 3% (34 cases); dielectric constant κ 3% low and 37% (76 cases); Tauc gap 13% low and 23% (31 cases, and 1 with no value). Over amorphous materials of all sorts, they were 1% high and 2% for 50 bond lengths, and 1% high and 13% for 53 coordination numbers. No formation energy or thermal conductivity was compared.", "properties": {"density": {"bar": "met", "least_change_taken_as_resolved": "12%"}, "Young's modulus": {"bar": "missed, with an error in a change of 21% (23% among films), against a bar of 11% and 64% for predicting no change", "least_change_taken_as_resolved": "26%"}, "refractive index": {"bar": "missed, with an error in a change of 4.1% among films, against a bar of 3.5% and 19% for predicting no change", "least_change_taken_as_resolved": "7%"}, "dielectric constant κ": {"bar": "missed, with an error in a change of 37% (45% among films), against a bar of 15% and 90% for predicting no change", "least_change_taken_as_resolved": "57%"}, "Tauc gap": {"bar": "missed, with an error in a change of 23%, against a bar of 9% and 39% for predicting no change", "least_change_taken_as_resolved": "26%"}, "mean bond length": {"bar": "missed, with an error in a change of 2.7% among films, against a bar of 2% and 22% for predicting no change", "least_change_taken_as_resolved": "4%"}, "mean coordination number": {"bar": "missed, with an error in a change of 13% (15% among films), against a bar of 10% and 69% for predicting no change", "least_change_taken_as_resolved": "17%"}}}, "atoms_in_the_cell": {"Al": 4, "O": 71, "Ta": 26}, "density_g_per_cm3": 6.965, "youngs_modulus_gpa": 83.297, "mean_coordination": 5.3, "mean_bond_length_angstrom": 1.931, "formation_energy_ev_per_atom": -3.05, "static_dielectric_constant": 14.679, "refractive_index": 2.024, "tauc_gap_ev": 4.744, "bulk_modulus_gpa": 66.331, "shear_modulus_gpa": 32.268, "electronic_dielectric_constant": 3.941, "hse06_gap_between_levels_at_gamma_ev": 4.629, "failures": [], "structure_from_the_learned_potential": {"cubic_cell_side_angstrom": 11.292, "positions_angstrom": {"Al": [[10.856, 8.795, 4.508], [5.093, 10.654, 5.023], [11.124, 2.718, 10.152], [2.167, 10.488, 3.665]], "O": [[4.82, 6.356, 10.37], [1.535, 1.976, 9.53], [9.592, 3.1, 11.23], [4.936, 6.489, 3.98], [0.607, 4.098, 11.072], [2.506, 10.969, 11.072], [6.294, 1.898, 1.951], [3.73, 9.481, 7.689], [0.809, 8.257, 7.572], [0.018, 2.732, 1.837], [2.01, 9.309, 2.334], [3.355, 10.34, 5.077], [6.431, 3.845, 11.291], [4.918, 4.423, 2.371], [0.854, 3.308, 4.511], [1.397, 10.926, 7.132], [3.145, 5.101, 7.878], [10.669, 3.783, 8.808], [7.425, 6.903, 9.674], [3.163, 5.048, 0.467], [5.809, 9.108, 4.72], [10.007, 9.154, 5.992], [7.682, 5.737, 4.341], [10.401, 4.801, 3.179], [5.021, 0.311, 10.281], [3.417, 0.117, 2.621], [8.494, 4.11, 1.979], [6.117, 6.525, 1.174], [5.539, 0.751, 4.007], [7.735, 0.428, 5.314], [3.004, 2.515, 6.906], [7.682, 8.033, 3.121], [7.159, 2.99, 4.224], [9.87, 4.351, 5.496], [3.767, 2.122, 0.79], [7.677, 1.408, 10.528], [3.518, 2.853, 3.702], [10.016, 9.638, 3.229], [1.219, 6.184, 9.369], [6.685, 7.066, 6.383], [0.939, 0.473, 3.684], [10.409, 1.079, 9.896], [2.064, 7.791, 11.249], [9.384, 10.131, 8.543], [8.684, 1.454, 1.909], [10.321, 8.005, 9.733], [11.102, 7.04, 4.456], [2.218, 5.468, 4.082], [4.171, 2.933, 9.387], [5.487, 11.13, 6.693], [8.773, 1.893, 7.499], [4.594, 8.883, 0.692], [5.816, 5.042, 8.154], [1.199, 9.361, 4.813], [7.536, 8.489, 0.315], [2.784, 7.419, 6.364], [7.059, 11.232, 8.542], [3.404, 0.516, 8.514], [9.073, 7.143, 7.576], [9.494, 5.601, 11.225], [9.084, 10.44, 0.278], [5.594, 9.038, 9.425], [0.145, 2.169, 6.894], [8.367, 4.577, 7.594], [5.966, 2.455, 7.153], [0.613, 5.34, 6.564], [9.476, 2.051, 4.145], [4.599, 4.363, 5.715], [7.453, 10.676, 2.692], [0.457, 5.941, 1.384], [9.834, 7.962, 1.208]], "Ta": [[8.918, 0.036, 9.986], [5.03, 10.631, 8.567], [6.48, 7.4, 4.488], [8.544, 4.199, 3.959], [9.908, 3.369, 7.225], [3.465, 1.382, 10.356], [10.449, 4.45, 1.204], [5.153, 5.069, 0.589], [7.384, 6.115, 7.873], [7.548, 1.119, 3.458], [10.171, 8.615, 7.752], [2.286, 9.319, 6.473], [8.634, 9.295, 2.057], [3.979, 4.773, 4.05], [9.095, 7.372, 10.911], [7.144, 1.044, 6.975], [2.768, 9.35, 0.688], [5.835, 7.843, 10.913], [0.366, 5.291, 4.619], [4.522, 3.733, 7.651], [11.277, 2.026, 3.552], [1.723, 1.433, 7.659], [7.825, 2.595, 0.663], [4.395, 1.67, 2.583], [1.808, 6.326, 7.58], [1.605, 5.844, 11.205]]}}, "structure_relaxed_by_dft": {"cubic_cell_side_angstrom": 11.235, "positions_angstrom": {"Al": [[10.773, 8.772, 4.437], [5.061, 10.602, 5.011], [11.129, 2.763, 10.11], [2.154, 10.434, 3.662]], "O": [[4.703, 6.298, 10.386], [1.566, 2.031, 9.462], [9.589, 3.1, 11.168], [4.874, 6.443, 3.866], [0.647, 4.166, 11.029], [2.438, 11.002, 11.054], [6.281, 1.855, 1.901], [3.719, 9.425, 7.635], [0.782, 8.209, 7.501], [0.077, 2.745, 1.814], [1.914, 9.23, 2.388], [3.321, 10.323, 5.056], [6.416, 3.798, 11.19], [5.01, 4.262, 2.397], [0.836, 3.308, 4.542], [1.348, 10.838, 7.147], [3.052, 4.943, 7.744], [10.647, 3.829, 8.767], [7.323, 6.865, 9.639], [3.132, 5.11, 0.76], [5.734, 9.057, 4.654], [9.882, 9.084, 5.902], [7.589, 5.681, 4.304], [10.348, 4.752, 3.174], [5.0, 0.287, 10.265], [3.434, 0.01, 2.465], [8.452, 4.074, 1.956], [6.135, 6.424, 1.182], [5.494, 0.745, 3.988], [7.732, 0.38, 5.272], [3.043, 2.409, 6.8], [7.69, 7.998, 3.138], [7.101, 2.929, 4.192], [9.78, 4.339, 5.476], [3.765, 2.172, 0.775], [7.681, 1.434, 10.408], [3.427, 2.782, 3.636], [9.981, 9.675, 3.17], [1.355, 6.242, 9.391], [6.588, 7.029, 6.336], [0.995, 0.514, 3.677], [10.438, 1.105, 9.863], [2.135, 7.865, 0.056], [9.39, 10.142, 8.414], [8.672, 1.405, 1.868], [10.238, 7.971, 9.641], [11.025, 7.025, 4.382], [2.19, 5.433, 4.065], [4.184, 2.91, 9.318], [5.485, 11.059, 6.665], [8.772, 1.848, 7.528], [4.612, 8.861, 0.797], [5.715, 5.035, 8.087], [1.157, 9.338, 4.81], [7.462, 8.459, 0.341], [2.776, 7.359, 6.346], [7.039, 11.122, 8.519], [3.391, 0.491, 8.485], [8.98, 7.098, 7.518], [9.404, 5.579, 11.176], [9.05, 10.381, 0.22], [5.52, 8.951, 9.412], [0.151, 2.173, 6.868], [8.282, 4.532, 7.586], [5.996, 2.424, 7.094], [0.524, 5.344, 6.572], [9.422, 2.042, 4.103], [4.604, 4.295, 5.627], [7.338, 10.599, 2.632], [0.411, 6.009, 1.407], [9.775, 7.933, 1.182]], "Ta": [[8.931, 0.073, 9.887], [5.014, 10.555, 8.541], [6.414, 7.347, 4.436], [8.485, 4.151, 3.936], [9.859, 3.373, 7.21], [3.442, 1.373, 10.313], [10.416, 4.466, 1.195], [5.132, 4.985, 0.62], [7.305, 6.086, 7.833], [7.534, 1.086, 3.421], [10.101, 8.574, 7.667], [2.256, 9.258, 6.444], [8.582, 9.265, 2.025], [3.954, 4.706, 3.986], [9.009, 7.344, 10.833], [7.157, 0.993, 6.943], [2.804, 9.443, 0.815], [5.755, 7.785, 10.917], [0.354, 5.286, 4.625], [4.512, 3.653, 7.571], [0.005, 2.042, 3.527], [1.725, 1.407, 7.609], [7.81, 2.585, 0.633], [4.391, 1.635, 2.541], [1.806, 6.272, 7.565], [1.658, 5.94, 0.02]]}}, "run_times": ["melt and quench on the learned potential PET-MAD-S 1.6 (with VASP's single points, to correct its pressure), 6 runs (101 atoms): 6,665 to 11,068 s each on 4 vCPUs (AMD EPYC).", "r²SCAN+rVV10 relaxation in VASP, 6 runs (101 atoms): 351 to 1,124 s each on 16 vCPUs (AMD EPYC, Intel Xeon).", "r²SCAN response to a field in VASP, 4 runs (101 atoms): 951 to 2,588 s each on 16 vCPUs (AMD EPYC, Intel Xeon).", "r²SCAN+rVV10 force constants in VASP, 4 runs (101 atoms): 504 to 689 s each on 16 vCPUs (AMD EPYC, Intel Xeon).", "r²SCAN+rVV10 elastic constants in VASP, 6 runs (101 atoms): 772 to 2,433 s each on 16 vCPUs (AMD EPYC, Intel Xeon).", "HSE06 levels in VASP, 4 runs (101 atoms): 298 to 410 s each on 16 vCPUs (AMD EPYC).", "r²SCAN optical spectrum in VASP, 4 runs (101 atoms): 639 to 855 s each on 16 vCPUs (AMD EPYC, Intel Xeon)."]}